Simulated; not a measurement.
{"formula": "Cs3Zn2CoF9", "space_group": "R-3m", "property": "band gap", "method": {"name": "HSE06, without phonons or spin–orbit coupling", "program": "dft", "known_error": "In our tests on 44 magnetic insulators of 3d metals, HSE06 missed the measured gap, mostly an edge of absorption, by 0.7 eV on average, and was usually too wide."}, "notes": ["The least direct gap is taken within one spin.", "Excitations within a partly filled d shell can absorb light far below this gap.", "Coordinates of k are in the reciprocal axes of the conventional cell.", "The remaining notes are on the crystal's structure and ground state.", "r²SCAN+U can choose the wrong magnetic order, or give one to a crystal that really has none."], "caution": "Some of these results are doubtful; see the notes after them.", "values": {"band_gap_eV": 4.68, "gap_type": "indirect", "valence_top_at": "zone-boundary point k = (0, 0.5, 1)", "conduction_bottom_at": "Γ", "least_direct_gap_eV": 4.72, "least_direct_gap_at": "Γ", "sizes_of_the_largest_moments_within_atomic_spheres_μB": {"Co": 2.64}}, "structure": {"cell": {"a": 6.18, "c": 22.492}, "sites": [["Cs", "3a", 0, 0, 0], ["Cs", "6c", 0, 0, 0.2131], ["Zn", "6c", 0, 0, 0.3775], ["Co", "3b", 0, 0, 0.5], ["F", "9e", 0.5, 0, 0], ["F", "18h", 0.1437, 0.8563, 0.56]], "relaxed_in": "r²SCAN+U (U = 2.3 eV on Co)", "starting_structure": "a calculated one, made by putting other elements into a structure from the Materials Project or the Crystallography Open Database and relaxing it with the learned potential PET-OMat"}, "ground_state": {"method": "r²SCAN+U", "program": "dft", "energy_above_hull_meV_per_atom": 8, "band_gap_eV": 3.63, "magnetic_order": "ferromagnetic", "kind_of_order_is_decided_in_this_method": false}, "notes_on_the_results": {"notes": ["Those differ slightly, which adds to the error of any difference between the runs, and can by itself fail a check.", "Both edges belong to the minority spin.", "HSE06's state is the lower of two that were found with the d or f orbitals filled differently, by 79 meV per atom.", "The remaining notes are on the crystal's structure and ground state.", "The magnetic order is undecided, since the lowest states are too close to rank with confidence.", "The gap depends on the order: in r²SCAN+U and on the same k-points, another state, with opposed spins and no net moment, has a gap that is 0.05 eV wider."]}, "run_times": {"this_property": ["HSE06 single point with band energies (15 atoms, 25 k-points, bands at 3 k-points, spin-polarised): 2.2 min on 16 vCPUs (Intel Xeon).", "PBEsol+U single point (15 atoms, 16 k-points, spin-polarised): 14 s on 4 vCPUs (Intel Xeon).", "PBEsol+U search for the lowest filling of the orbitals (15 atoms, 16 k-points, spin-polarised, light settings): 28 s on 4 vCPUs (Intel Xeon).", "PBEsol+U single point (15 atoms, 16 k-points, spin-polarised): 10 s on 4 vCPUs (Intel Xeon).", "HSE06 single point with band energies (15 atoms, 25 k-points, bands at 3 k-points, spin-polarised): 63 s on 16 vCPUs (Intel Xeon).", "Together these used 55 vCPU-minutes."]}}